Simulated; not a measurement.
{"formula": "Pt3CuZn", "space_group": "C2/c", "property": "relaxed structure and formation energy", "method": {"name": "r²SCAN", "program": "our DFT code", "known_error": "On alloys and other crystals with few anions or none in our tests, it missed measured formation enthalpies by 0.05 eV per atom and volumes by 1.5% on average. Its competing phases and elements may have used any of our builds. Put on one zero, their energies agreed within 0.13 meV per atom in nine of ten, but about one magnetic run in fifty ended in another state."}, "notes": ["A learned potential took the relaxation's first steps, and DFT finished it. No distortion of lower symmetry was looked for, except any that an order of spins or orbitals brings, so the crystal may be unstable against one.", "The values with spin–orbit coupling rest on a further run, with no atom moved. All the others leave it out. In our tests on six compounds, our DFT code and VASP differed by 0.01 eV per atom on average in the coupling's effect on the formation energy.", "The hull is built from a list of measured and predicted phases of these elements, in the same method. Most of those were relaxed by a learned potential and then loosely by DFT, which in a few left the potential's cell as it was.", "In our tests the cohesive energies of 22 transition metals missed by 0.4 eV per atom on average, and a compound carries its elements' errors in proportion.", "The states at the Fermi level are averaged over about 0.1 eV.", "A label such as Pt1 counts that element's sites, in the structure's order.", "The formation energy is relative to fcc Pt, fcc Cu and hcp Zn.", "Our list of phases has no other structure of this formula, so none was compared."], "structure": {"cell": {"a": 4.585, "b": 14.058, "c": 4.583, "beta": 105.8}, "sites": [["Pt", "4e", 0, 0.0555, 0.25], ["Pt", "4e", 0, 0.2491, 0.25], ["Pt", "4e", 0, 0.4421, 0.25], ["Cu", "4e", 0, 0.8506, 0.25], ["Zn", "4e", 0, 0.6523, 0.25]], "relaxed_in": "r²SCAN", "before_relaxation": {"source": "a calculated one from the Alexandria database", "space_group": "C2/c", "cell": {"a": 4.643, "b": 14.175, "c": 4.645, "beta": 106.07}, "sites": [["Pt", "4e", 0, 0.0549, 0.25], ["Pt", "4e", 0, 0.249, 0.25], ["Pt", "4e", 0, 0.4424, 0.25], ["Cu", "4e", 0, 0.8509, 0.25], ["Zn", "4e", 0, 0.6521, 0.25]]}}, "values": {"formation_energy_eV_per_atom": -0.31, "energy_above_hull_meV_per_atom": 42, "cohesive_energy_eV_per_atom": 4.79, "band_gap_eV": 0.0, "states_at_fermi_level_per_eV_per_atom": 0.42, "unenhanced_sommerfeld_coefficient_mJ_per_K2_per_mol_of_atoms": 0.99, "density_g_per_cm3": 16.69, "volume_Å3_per_atom": 14.21, "magnetic_order": "none", "formation_energy_with_spin_orbit_eV_per_atom": -0.288, "band_gap_with_spin_orbit_eV": 0.0, "states_at_fermi_level_with_spin_orbit_per_eV_per_atom": 0.47, "dimensions_of_bonding": 3, "is_polar": false, "nearest_neighbours_Å": {"Pt–Cu": 2.63, "Pt–Zn": 2.65}, "neighbours": {"Pt1": "3 Cu (2 at 2.64 and 1 at 2.88 Å), 2 Zn at 2.67 Å and 7 Pt (1 at 2.72, 4 at 2.77 and 2 at 2.79 Å) [cuboctahedron]", "Pt2": "4 Zn (2 at 2.67 and 2 at 2.68 Å), 4 Cu (2 at 2.69 and 2 at 2.70 Å) and 4 Pt (1 at 2.71, 1 at 2.72 and 2 at 2.77 Å) [cuboctahedron]", "Pt3": "2 Cu at 2.63 Å, 3 Zn (2 at 2.65 and 1 at 2.96 Å) and 7 Pt at 2.71 to 2.81 Å [cuboctahedron]", "Cu": "9 Pt at 2.63 to 2.88 Å and 3 Zn (2 at 2.77 and 1 at 2.79 Å) [cuboctahedron]", "Zn": "9 Pt at 2.65 to 2.96 Å and 3 Cu (2 at 2.77 and 1 at 2.79 Å) [cuboctahedron]"}, "shortest_distances_of_other_pairs_Å": {"Zn–Zn": 3.9, "Cu–Cu": 3.96}, "lowest_mixture_of_other_formulas": [{"formula": "Pt4CuZn3", "space_group": "I4/mmm", "share_of_atoms": 0.533, "formation_energy_eV_per_atom": -0.532, "structure_is_from": "Alexandria"}, {"formula": "Pt3Cu", "space_group": "Cmmm", "share_of_atoms": 0.4, "formation_energy_eV_per_atom": -0.141, "structure_is_from": "Alexandria"}, {"formula": "PtCu", "space_group": "R-3m", "share_of_atoms": 0.067, "formation_energy_eV_per_atom": -0.184, "structure_is_from": "the Materials Project"}], "energy_above_that_mixture_meV_per_atom": 42}, "notes_on_the_results": {"notes": ["No lower state came from starting with parallel spins."]}, "run_times": {"relaxation_and_ground_state": ["The learned potential PET-MAD, first guess at the structure, which DFT may not use (10 atoms): 9 s on 4 vCPUs (Intel Xeon).", "Our DFT code, r²SCAN single point, 2 runs (10 atoms): 20 s (75 k-points, spin-polarised) and 21 s (240 k-points, light settings) on 4 vCPUs (Intel Xeon).", "Our DFT code, r²SCAN single point, 3 runs (10 atoms): from 7 s (240 k-points, spin-polarised, light settings) to 12 s (675 k-points) on 16 vCPUs (AMD EPYC), summing to 27 s.", "Our DFT code, r²SCAN relaxation, 2 runs (10 atoms): 9 s (256 k-points, 5 steps) and 15 s (675 k-points, 4 steps) on 16 vCPUs (AMD EPYC).", "Our DFT code, r²SCAN single point with band energies (10 atoms, 336 k-points, bands at 481 k-points): 14 s on 16 vCPUs (AMD EPYC).", "Our DFT code, r²SCAN single point with density of states (10 atoms, 160 k-points, 1,280-point k-mesh for the density of states): 8 s on 16 vCPUs (AMD EPYC).", "Our DFT code, r²SCAN+SOC single point with density of states (10 atoms, 160 k-points, 1,280-point k-mesh for the density of states): 41 s on 16 vCPUs (AMD EPYC).", "Together these used 34 vCPU-minutes."]}}